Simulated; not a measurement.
{"formula": "Sc6CN2S3", "space_group": "C2/m", "property": "optical response and colour of a metal", "method": {"name": "r²SCAN", "program": "dft", "known_error": "In our tests on 21 metals, its reflectance near 633 nm missed the measured one by 4 percentage points in the median, but by 19 to 28 in copper, TiN and AuAl₂, and in an earlier test by 38 in VN."}, "notes": ["The spectrum is that of independent particles, without local fields or spin–orbit coupling. The free electrons' damping isn't calculated, but taken as 0.1 eV. The transitions between bands are smeared by 0.1 eV, and their lifetimes, which would smooth peaks and dips, are left out.", "A reflectance is a flat surface's at normal incidence, and the colour is that of its mirror reflection in daylight. They and ε are means over polarisations. The film is free-standing and has that mean ε, and the sunlight is AM1.5G. The sphere is far smaller than the wavelength, and a value for a range is a mean over photon energy.", "The lowest plasmon is taken as the first energy at which ε₁ rises through zero with an ε₂ under 2, or under 5 if that zero is sharp. The strongest peak of energy loss can lie far higher."], "structure": {"cell": {"a": 5.888, "b": 10.189, "c": 6.156, "beta": 108.59}, "sites": [["Sc", "4i", 0.2651, 0, 0.7943], ["Sc", "8j", 0.2352, 0.1667, 0.2062], ["C", "2a", 0, 0, 0], ["N", "4g", 0, 0.3333, 0], ["S", "2d", 0, 0.5, 0.5], ["S", "4h", 0, 0.1665, 0.5]], "relaxed_in": "r²SCAN", "starting_structure": "a calculated one from the Alexandria database"}, "values": {"unscreened_plasma_energy_of_free_electrons_eV": 4.13, "least_unscreened_plasma_energy_over_polarisations_eV": 3.38, "polarisation_of_plasmon_and_onset": "in the direction in which the crystal conducts best", "lowest_plasmon_eV": 1.52, "interband_onset_eV": null, "width_of_clear_window_above_plasmon_eV": 0.0, "reflectance_percent": {"450 nm": 30, "550 nm": 25, "633 nm": 18, "650 nm": 17}, "permittivity_at_633_nm": {"ε1": 5.1, "ε2": 2.7}, "interband_ε2": {"0.5 eV": 0.93, "0.75 eV": 0.25, "1 eV": 0.46, "1.25 eV": 1.0, "1.5 eV": 1.0, "2 eV": 2.4, "3 eV": 5.5, "5 eV": 7.2}, "colour_CIELAB": {"L*": 56, "a*": -8, "b*": -8, "C*": 12}, "sunlight_absorbed_by_an_opaque_piece_percent": 62, "daylight_through_a_10_nm_film_percent": 65, "width_of_hyperbolic_range_eV": 0.27, "absorption_of_a_small_sphere_in_water_um2_per_um3": {"400 to 700 nm": 10, "700 to 1350 nm": 18}, "mean_interband_ε2_from_800_to_2500_nm": 0.67}, "ground_state": {"method": "r²SCAN", "program": "dft", "energy_above_hull_meV_per_atom": 29, "magnetic_order": "none"}, "notes_on_the_results": {"notes": ["The free electrons' plasma energy is 4.13 eV (4.5 along a, 4.4 along b and 3.4 perpendicular to the ab plane). The plasmon is given for light polarised in the direction in which the crystal conducts best. With the transitions between bands, the lowest plasmon lies at 1.52 eV, where that polarisation's ε₁ rises through zero and ε₂, with the free electrons' part, is 1.8.", "Up to 8 eV, the mean ε₂ of the transitions between bands has local peaks of 3.3 at 1.8 eV, 6.8 at 2.7 eV and 9.5 at 6.0 eV. For light polarised in the direction in which the crystal conducts best, the ε₂ of the transitions between bands is already over 1 at 0.3 eV, the lowest energy that is looked at, so no onset is given. But it falls under 1 higher up. Counting only energies below 5 eV, it stays there longest from 0.47 eV, and that stretch ends at 1.07 eV. It is over 1 at the plasmon, so no clear window, in which it would stay under 1, opens there.", "At 633 nm, by axis, ε is 3.9 + 1.5i along a, 4.0 + 1.5i along b and 7.3 + 5.1i perpendicular to the ab plane. Depending on the polarisation, the reflectance runs from 13 to 27%, a contrast of 14 points.", "Between 0.5 and 5 eV, a small sphere of it in water absorbs with its most prominent peak at 1.30 eV, where its cross-section for each volume is 40 μm² per μm³ and ε is −3.3 + 2.3i for the polarisation that absorbs most. The sphere's plasmon needs ε₁ near −3.5 and a small ε₂.", "From 1.10 eV to 1.37 eV the crystal is hyperbolic: ε₁ is negative for one polarisation and positive for another, and in both larger in size than ε₂. The loss matters least at 1.17 eV, where ε is −6.0 + 2.4i along b and 2.5 + 0.93i perpendicular to the ab plane. Its lower end is set by the positive ε₁, and just beyond it ε is 0.86 + 1.1i perpendicular to the ab plane. Its upper end is set by the negative ε₁, and just beyond it ε is −2.0 + 2.1i along b."]}, "run_times": {"this_property": ["r²SCAN single point with independent-particle optics (12 atoms, 360 k-points, 180-point k-mesh for the optics, 135 bands, k·p interpolation between the k-points): 42 s on 16 vCPUs (AMD EPYC)."]}}